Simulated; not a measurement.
{"formula": "(O2)AuF6", "space_group": "P-1", "property": "orbital make-up of the electronic states", "method": {"name": "r²SCAN+rVV10, with Löwdin's projections of the states", "program": "our DFT code", "known_error": "In our tests on 61 crystals, our DFT code and VASP agreed within 0.05 eV on a centre and 1 point on a share nine times in ten, but another choice of orbitals often changes a share by 10 to 60% of itself, and typically moves a centre by 0.1 eV, or by 0.3 for an early metal's d and 0.7 for a metal's p."}, "notes": ["Our DFT code projects the states on free atoms' orbitals, made orthogonal by Löwdin's method, and our own script averages over energy, so counts and shares are approximate.", "A shell's centre is the mean energy of the middle 80% of its filled states, over all its element's atoms, and its marks are the means around their 10% and 90% points. Its count includes its share of the bonds, so a formally empty shell has one too.", "What a shell has below the lowest energy that is counted, as in the 2s bands of N, O and F, is left out, so its count can be short.", "Energies are from the valence-band top, and states are counted down to −12 eV. A shell may have gaps between its marks, so its centre is a mean and needn't be a level. Weight in a distant band can pull a mark far out, and the centre too.", "The shares of the highest filled and the lowest empty state are means over any states that are degenerate with them. Those within 0.3 eV can differ, since a flatter band nearby can outweigh that state.", "The rest of the states lies in shells that aren't named, such as most elements' outer s, or in no orbital, as between the atoms. Most metals' empty p shells aren't projected on, so their neighbours' counts and shares take in part of that weight.", "These states are calculated without spin–orbit coupling, which would split Au 5d.", "The remaining notes are on the crystal's structure and ground state.", "r²SCAN+rVV10 can choose the wrong magnetic order, or give one to a crystal that really has none."], "caution": "The crystal's structure or ground state is in some doubt; see the notes after the results.", "values": {"filled_shells": {"Au 5d": {"electrons_per_atom": 7.9, "centre_eV": -5.27, "lower_mark_eV": -6.8, "upper_mark_eV": -0.5}, "O 2p": {"electrons_per_atom": 3.3, "centre_eV": -7.23, "lower_mark_eV": -9.2, "upper_mark_eV": -1.0}, "F 2p": {"electrons_per_atom": 5.5, "centre_eV": -2.23, "lower_mark_eV": -5.5, "upper_mark_eV": -0.6}}, "shares_within_0.3_eV_of_the_valence_band_top_percent": {"F 2p": 73, "Au 5d": 20, "O 2p": 6, "the rest": 1}, "shares_within_0.3_eV_of_the_conduction_band_bottom_percent": {"O 2p": 78, "F 2p": 18, "Au 5d": 3, "the rest": 1}, "shares_of_the_highest_filled_state_percent": {"F 2p": 77, "Au 5d": 20, "O 2p": 2, "the rest": 1}, "shares_of_the_lowest_empty_state_percent": {"O 2p": 74, "F 2p": 20, "Au 5d": 5, "the rest": 1}, "other_spins_edge_below_the_valence_band_top_eV": 0.03, "other_spins_edge_above_the_conduction_band_bottom_eV": 0.67, "top_and_bottom_have_opposite_spins": true}, "structure": {"cell": {"a": 4.805, "b": 4.874, "c": 5.054, "alpha": 87.35, "beta": 79.67, "gamma": 76.44}, "sites": [["Au", "1a", 0, 0, 0], ["O", "2i", 0.3986, 0.491, 0.4614], ["F", "2i", 0.0601, 0.3057, 0.1867], ["F", "2i", 0.2128, 0.0976, 0.6669], ["F", "2i", 0.3528, 0.7671, 0.0817]], "relaxed_in": "r²SCAN+rVV10", "starting_structure": "a calculated one from the Materials Project"}, "ground_state": {"method": "r²SCAN+rVV10", "program": "our DFT code", "energy_above_hull_meV_per_atom": 5, "magnetic_order": "ferromagnetic", "kind_of_order_is_decided_in_this_method": false}, "notes_on_the_results": {"notes": ["The remaining notes are on the crystal's structure and ground state.", "Started from a learned potential's guess instead, DFT relaxes the crystal into another form, with space group P-1 and 12.65 Å³ per atom, which is 5 meV per atom lower.", "The crystal lies 5 meV per atom above another structure of this formula, one from the Materials Project in space group P-1 too, with much the same sites.", "The magnetic order is undecided, since the lowest states are too close to rank with confidence.", "The gap depends on the order: in r²SCAN+rVV10 and on the same k-points, another state, with opposed spins and no net moment, has a gap that is 0.06 eV wider.", "In r²SCAN+rVV10, a gap as narrow as this crystal's is often half the real one, or less."]}, "run_times": {"this_property": ["Our DFT code, r²SCAN+rVV10 single point with density of states (9 atoms, 252 k-points, 1,584-point k-mesh for the density of states, spin-polarised): 55 s on 16 vCPUs (AMD EPYC)."]}}